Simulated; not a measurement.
{"formula": "Sc5Sn3", "space_group": "P6_3/mcm", "property": "relaxed structure and ground state", "method": {"name": "r²SCAN0", "program": "dft", "in_general": "The crystal is relaxed with density functional theory in a plane-wave PAW code, using r²SCAN0, a hybrid of r²SCAN with a quarter of exact exchange, with spin. DFT starts from a learned potential's guess (PET-MAD or PET-OMat) where that lies near the starting structure, and from the starting structure too where the guess goes far. A few collinear magnetic orders are tried wherever a moment survives, and the relaxation keeps the starting symmetry unless such an order lowers it. All this is at 0 K, for perfectly ordered crystals, without zero-point energy, spin–orbit coupling, a Hubbard U or long-range dispersion forces. Here r²SCAN relaxes each crystal first and searches its magnetic orders. r²SCAN0 then relaxes it again on a coarser k-mesh, and its energy is corrected to the usual mesh by the change that r²SCAN shows between the two. In HSE06, where we tested it, that leaves an error of about 2 meV per atom in an insulator, and up to 20 in a metal. Where both functionals give a crystal no moments and a gap of over 0.15 eV, and r²SCAN shows that the coarser mesh displaces its structure, that is corrected in the same way."}, "notes": ["r²SCAN0 began from r²SCAN's result, and ran on a coarser k-mesh. Its energy is corrected to the usual mesh by the change that r²SCAN shows between the two, which in a metal leaves it uncertain by 5 to 20 meV per atom."], "values": {"volume_Å3_per_atom": 23.19, "density_g_per_cm3": 5.2, "formation_energy_eV_per_atom": -0.777, "band_gap_eV": 0.0, "magnetic_order": "none"}, "structure": {"cell": {"a": 8.389, "c": 6.088}, "sites": [["Sc", "4d", "1/3", "2/3", 0], ["Sc", "6g", 0.2371, 0, 0.25], ["Sn", "6g", 0.6061, 0, 0.25]], "relaxed_in": "r²SCAN0", "starting_structure": "a measured one from the Crystallography Open Database", "before_relaxation": {"space_group": "P6_3/mcm", "cell": {"a": 8.35, "c": 6.055}, "sites": [["Sc", "4d", "1/3", "2/3", 0], ["Sc", "6g", 0.2376, 0, 0.25], ["Sn", "6g", 0.6049, 0, 0.25]]}}, "measured": ["Measured at an unlisted temperature: a = 8.350 Å and c = 6.055 Å (Derkach et al., Zeitschrift für Kristallographie - New Crystal Structures 212, 290, 1997; COD 8104090). The relaxed volume is 1.5% larger. In the measured cell, the relaxed fractional coordinates put every atom within 0.01 Å of its measured place."], "notes_on_the_results": {"notes": ["Relaxed Sc₅Sn₃: space group P6_3/mcm, 16 atoms in the primitive cell, 23.19 Å³ per atom, 5.20 g/cm³", "Neighbours: Sc1 has 6 Sn at 3.00 Å and 8 Sc (2 at 3.04 and 6 at 3.61 Å). Sc2 has 5 Sn (2 at 2.88, 1 at 3.10 and 2 at 3.32 Å) and 10 Sc (2 at 3.44, 4 at 3.61 and 4 at 3.64 Å). Sn has 9 Sc at 2.88 to 3.32 Å and 2 Sn at 3.53 Å.", "Formation energy: −0.777 eV per atom, from hcp Sc (space group P6_3/mmc, ferromagnetic in the lowest state that our search found in r²SCAN0, unlike the real metal) and grey Sn (space group Fd-3m).", "Magnetism: no moments. No lower state with moments came from a search in r²SCAN.", "r²SCAN had relaxed the crystal to 23.41 Å³ per atom.", "Band gap (r²SCAN0): none, so it is a metal."]}, "run_times": {"this_calculation": ["r²SCAN single point, 10 runs (16 atoms): from 10 s (36 k-points) to 85 s (150 k-points, spin-polarised, light settings) on 4 vCPUs, summing to 5.5 min.", "r²SCAN single point, 6 runs (16 atoms, spin-polarised): from 20 s to 67 s (both of those: 150 k-points, light settings) on 16 vCPUs, summing to 3.8 min.", "r²SCAN relaxation (16 atoms, 150 k-points, 5 steps): 12 s on 16 vCPUs (AMD EPYC).", "r²SCAN0 relaxation (16 atoms, 36 k-points, 4 steps): 3.6 min on 16 vCPUs (AMD EPYC).", "Together these used 2.4 vCPU-hours."]}}